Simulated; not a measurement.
{"formula": "HfO2", "space_group": "Pbca", "property": "a calculation that gave no result", "of": {"calculation": "a search for hops in a learned potential", "settings": {"ion": "O", "by": "interstitial"}}, "method": {"name": "a search for hops in a learned potential, for the crystal as relaxed in r²SCAN", "program": "UPET 0.3.1, and the DFT code"}, "notes": ["The remaining notes are on the crystal's structure and ground state.", "A crystal with this formula and space group has been made, but this one began from another, predicted structure, and needn't have the same arrangement of atoms.", "The gap in r²SCAN is typically 20 to 30% too narrow, by our tests."], "structure": {"cell": {"a": 5.162, "b": 5.293, "c": 10.143}, "sites": [["Hf", "8c", 0.041, 0.1575, 0.138], ["O", "8c", 0.1716, 0.6642, 0.5329], ["O", "8c", 0.2471, 0.5878, 0.7761]], "relaxed_in": "r²SCAN", "starting_structure": "a calculated one from the Materials Project"}, "ground_state": {"method": "r²SCAN", "program": "dft", "energy_above_hull_meV_per_atom": 10, "magnetic_order": "none"}, "notes_on_the_results": {"notes": ["No barrier is given for interstitial O, since the search in the learned potential failed to reach the saddle of a hop that may decide the barrier, and a second search, in PET-OMat, gave no sound path either. So DFT had no sound path to calculate. The search ran in the learned potential PET-MAD, in a supercell of 96 atoms that repeats every 10.6 Å, with the crystal's lattice held. The interstitial and its saddles were then relaxed again in a cell of 288 atoms (14.5 Å), whose energies are given. The potential has no notion of charge. The interstitial can rest in several forms. Form A is at (0.43, 0.25, 0.06), with 3 Hf at 2.16 to 2.34 Å and 1 O at 1.48 Å. Form B, which is 0.27 eV higher, is at (0.44, 0.13, 0.11), with 1 Hf at 2.14 Å and 1 O at 1.47 Å. Form C, which is 0.74 eV higher, is at (0.32, 0.47, 0.37), with 2 Hf at 2.12 Å and 1 O at 1.44 Å. Energies are counted from the interstitial's lowest form. The interstitial's lowest hops are one from form A to form A, of 2.30 Å, with its saddle at 0.26 eV (1.02 in the smaller cell); one from form B to form B, in which 2 atoms move together, by 2.31 and 2.30 Å, at 0.70 eV (1.32 in the smaller cell); one from form B to form B, in which 2 atoms move, but not in step, by 2.24 and 1.43 Å, at 1.01 eV; one from form A to form B, in which 2 atoms move, but not in step, by 2.55 and 1.43 Å, at 1.04 eV; one from form B to form B, of 2.66 Å, at 1.19 eV. Of 62 candidate hops, 7 were followed to a saddle. The search dropped 14 of the 62 beforehand, for lying over about 5 eV halfway or for sliding to another resting place. As the potential relaxes them, without DFT, the hops that it followed to a saddle cross the crystal along a at 0.26 eV, which fails a check and may be far off. That figure doesn't count as a value. Halfway along, and roughly relaxed by the potential in the smaller cell, 2 hops whose saddles weren't reached lie at 0.09 eV (though its saddle is probably over 0.24) and 0.19 eV (though its saddle is probably over 0.24). The search broke down there, so that is no result. Their bands had their highest images at 12.17 eV and 8.00 eV when given up, which is no result either. The search was then repeated with PET-OMat as the potential. As the potential relaxes them, without DFT, the hops that it followed to a saddle cross the crystal along b at 0.41 eV, which is at best an upper limit. That figure doesn't count as a value. Halfway along, and roughly relaxed by the potential in the smaller cell, 2 hops whose saddles weren't reached lie at 0.03 eV (though its saddle is probably over 0.30) and 0.38 eV. The search broke down there, so that is no result. One of their bands had its highest image at 0.51 eV when given up, which is no result either. Every barrier, place, length and energy here, but the perfect crystal's, comes from structures that the learned potential relaxed and DFT didn't. Fixed settings of the search for hops, unless a run says otherwise: BFGS relaxes the defect's forms to 0.015 eV/Å or for 150 steps, whichever comes first. Each hop is first relaxed halfway along, in up to 5 of the roomiest ways past the atoms in between. Only hops that may bear on a barrier, and a few more, get a band, by one of those ways. Another way gets one only if its middle lies below that band's top, so a lower way can be missed. A band starts with 5 to 9 images between its ends, and has springs of 1 eV/Å² and the improved tangent. FIRE moves it to 0.3 eV/Å or for 25 steps, and then, with its top image climbing and looser limits for the others, to 0.04 eV/Å or for 80 steps. A band that passes a resting place is split there. A top image that hasn't settled is then moved on its own, by BFGS. A hop is given up if its ends relax to other places, if over 0.12 eV/Å is left on its top image, or if an atom jumps over 2.2 Å between images. In a larger cell BFGS relaxes each form and saddle to 0.01 eV/Å or for 110 steps, with a saddle kept from moving along its unstable mode, or along its band if none is found. It counts as lost there if its fastest atom's distance to one of its 4 nearest neighbours changes by over 0.3 Å. Any band still running 120 minutes into the search is stopped, and so is any relaxation at 180 minutes. Fixed settings of the denser bands in PET-MAD: up to 12 hops that still have no saddle, and may decide the easiest path or the barrier that was asked for, get such bands from two starts, and keep the lower. Those have 7 to 35 images between their ends, whatever number the run has set, and springs of 5 eV/Å². FIRE moves them whole for up to 250 steps, and only then do their top images climb, by BFGS. They are given up 220 minutes into the search, and in this potential the search's other two limits on time are 180 minutes longer than usual. Within one search, any second potential only recalculates the energies, with no atom moved, and its figures aren't given here.", "The remaining notes are on the crystal's structure and ground state.", "The crystal lies 10 meV per atom above another structure of this formula, a measured one (COD 1528988) in space group P2_1/c."]}, "run_times": {"this_calculation": ["The learned potential PET-MAD, relaxations and nudged elastic bands for an interstitial's hops, then single points of the smaller cell in PET-OMat (97 atoms, at least 7 paths, minima and saddles relaxed again with 289 atoms): 4.5 h on 16 vCPUs (AMD EPYC).", "The learned potential PET-OMat, relaxations and nudged elastic bands for an interstitial's hops, then single points of the smaller cell in PET-MAD (97 atoms, at least 15 paths, minima and saddles relaxed again with 289 atoms): 4.0 h on 16 vCPUs (AMD EPYC).", "Together these used 137 vCPU-hours."]}}